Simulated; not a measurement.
{"formula": "Mg2Sc3CrS8", "space_group": "R-3m", "property": "phonon spectrum", "method": {"name": "harmonic phonons by finite displacements in r²SCAN", "program": "The DFT code for the forces and phonopy 4.13 for the interpolation, with our own scripts for the force constants and sums", "known_error": "In our tests of r²SCAN on magnetic insulators, mostly with a U, the highest optical frequency at Γ, without any longitudinal shift, was typically 1% from the measured one and at worst 35% (17 crystals), and the entropy, which lacks the spins' part, up to 22% too low (4)."}, "notes": ["The force constants are from frozen waves at 4 distinct wavevectors, on a superlattice that is at least 14 Å across.", "The LO–TO splitting is from Born charges and ε∞ found by perturbation theory with PBEsol+U, on the crystal as relaxed in PBEsol+U, with a U of 2.8 eV on Cr, so the longitudinal modes and the highest frequency are less sure than the rest.", "The optical frequencies at Γ are without the shift of the longitudinal modes.", "The sums over the modes are given whether or not the crystal survives to each temperature, and leave out anharmonicity, thermal expansion and the spins' part.", "An instability between the calculated wavevectors could be missed, as could a weak one to a uniform strain.", "The Debye temperature is that of a Debye spectrum with the same mean frequency, and can lie far from the usual one, which rests on the sound waves.", "The dispersion's lines are in the reciprocal axes of the conventional cell, and run from Γ up to the wave that doubles the primitive cell. A point with * is interpolated, which is least sure for the lowest branches, and can make a real mode imaginary. At ζ = 0 the longitudinal modes have their shift for that direction.", "Wavevectors q are in the reciprocal axes of the conventional cell.", "The remaining notes are on the crystal's structure and ground state.", "r²SCAN can choose the wrong magnetic order, or give one to a crystal that really has none."], "caution": "The crystal's structure or ground state is in some doubt; see the notes after the results.", "values": {"has_imaginary_modes": false, "highest_frequency_cm-1": 415, "optical_frequencies_at_gamma_cm-1": [100, 105, 105, 125, 125, 135, 159, 159, 179, 179, 195, 210, 212, 212, 221, 221, 245, 245, 246, 250, 251, 251, 274, 274, 276, 276, 281, 281, 298, 298, 325, 349, 349, 351, 352, 352, 352, 378, 380], "highest_longitudinal_frequency_at_gamma_cm-1": 415, "frequencies_at_zone_boundary_cm-1": {"q = (0, 0, 3/2)": [61, 61, 87, 101, 101, 126, 126, 141, 141, 151, 161, 179, 211, 211, 212, 212, 215, 228, 232, 232, 235, 241, 241, 246, 246, 272, 272, 280, 285, 285, 298, 298, 301, 330, 335, 339, 339, 344, 344, 370, 405, 408], "q = (1/2, 0, 1/2)": [64, 64, 94, 99, 100, 127, 139, 144, 150, 155, 164, 168, 200, 207, 213, 217, 222, 225, 225, 229, 237, 252, 254, 259, 262, 263, 264, 271, 282, 285, 290, 293, 296, 320, 342, 343, 349, 349, 369, 370, 389, 401], "q = (0, 1/2, 1)": [77, 90, 97, 98, 122, 141, 141, 144, 144, 148, 176, 186, 187, 193, 215, 217, 218, 219, 230, 231, 243, 244, 246, 251, 259, 260, 260, 270, 271, 275, 307, 318, 319, 332, 337, 342, 344, 345, 355, 361, 388, 391]}, "dispersion_cm-1": {"(ζ, 0, 0)": {"ζ = 0": [0, 0, 0, 100, 105, 105, 125, 125, 135, 159, 161, 179, 179, 195, 210, 212, 212, 221, 221, 245, 246, 248, 250, 251, 274, 274, 276, 276, 281, 281, 288, 298, 324, 325, 349, 349, 351, 352, 352, 378, 380, 399], "ζ = 3/4*": [54, 82, 98, 103, 108, 123, 127, 138, 139, 151, 155, 181, 204, 207, 216, 216, 221, 224, 226, 229, 237, 239, 248, 255, 257, 267, 273, 275, 282, 287, 288, 294, 307, 320, 340, 344, 345, 348, 361, 370, 389, 402], "ζ = 3/2": [77, 90, 97, 98, 122, 141, 141, 144, 144, 148, 176, 186, 187, 193, 215, 217, 218, 219, 230, 231, 243, 244, 246, 251, 259, 260, 260, 270, 271, 275, 307, 318, 319, 332, 337, 342, 344, 345, 355, 361, 388, 391]}, "(ζ, ζ, 0)": {"ζ = 0": [0, 0, 0, 100, 105, 105, 125, 125, 135, 159, 161, 179, 179, 195, 210, 212, 212, 221, 221, 245, 246, 248, 250, 251, 274, 274, 276, 276, 281, 281, 288, 298, 324, 325, 349, 349, 351, 352, 352, 378, 380, 399], "ζ = 1/3*": [77, 95, 100, 105, 111, 115, 142, 143, 148, 150, 171, 177, 207, 208, 212, 214, 218, 221, 225, 227, 234, 244, 254, 255, 261, 262, 268, 271, 274, 279, 294, 302, 310, 327, 342, 343, 344, 355, 359, 374, 381, 391], "ζ = 1/2": [77, 90, 97, 98, 122, 141, 141, 144, 144, 148, 176, 186, 187, 193, 215, 217, 218, 219, 230, 231, 243, 244, 246, 251, 259, 260, 260, 270, 271, 275, 307, 318, 319, 332, 337, 342, 344, 345, 355, 361, 388, 391]}, "(0, 0, ζ)": {"ζ = 0": [0, 0, 0, 100, 105, 105, 125, 125, 139, 159, 159, 179, 179, 195, 210, 212, 212, 221, 221, 245, 245, 246, 251, 251, 271, 274, 274, 276, 281, 281, 290, 298, 298, 326, 349, 349, 351, 352, 352, 370, 378, 415], "ζ = 3/4*": [35, 35, 91, 94, 108, 108, 127, 127, 146, 146, 153, 191, 194, 194, 212, 212, 217, 226, 226, 240, 243, 243, 243, 253, 253, 274, 274, 276, 276, 288, 293, 302, 302, 319, 345, 345, 347, 347, 353, 367, 390, 413], "ζ = 3/2": [61, 61, 87, 101, 101, 126, 126, 141, 141, 151, 161, 179, 211, 211, 212, 212, 215, 228, 232, 232, 235, 241, 241, 246, 246, 272, 272, 280, 285, 285, 298, 298, 301, 330, 335, 339, 339, 344, 344, 370, 405, 408]}}, "density_of_states": {"bin_width_cm-1": 25, "percent_of_modes": [0, 1, 2, 4, 6, 8, 5, 4, 14, 9, 15, 7, 5, 9, 6, 4, 1]}, "mean_frequency_cm-1": 237, "mean_frequency_by_element_cm-1": {"Mg": 252, "Sc": 212, "Cr": 210, "S": 245}, "debye_temperature_of_the_mean_frequency_K": 454, "widest_gap_cm-1": 0, "zero_point_energy_meV_per_atom": 44.0, "vibrational_free_energy_meV_per_atom": {"50 K": 44, "100 K": 42, "200 K": 30, "298 K": 8, "600 K": -100, "1000 K": -300}, "vibrational_entropy_J_per_K_mol_atoms": {"50 K": 1.5, "100 K": 6.2, "200 K": 17.0, "298 K": 25.4, "600 K": 41.7, "1000 K": 54.2}, "isochoric_heat_capacity_J_per_K_mol_atoms": {"50 K": 3.5, "100 K": 11.1, "200 K": 19.4, "298 K": 22.1, "600 K": 24.2, "1000 K": 24.7}, "isochoric_specific_heat_at_298_K_J_per_g_K": 0.63, "mean_on_site_force_constant_N_per_m": {"Mg": 103, "Sc": 142, "Cr": 154, "S": 127}, "rms_displacement_along_one_axis_at_298_K_Å": {"Mg": 0.099, "Sc": 0.095, "Cr": 0.084, "S": 0.092}, "rms_displacement_along_one_axis_at_0_K_Å": {"Mg": 0.058, "Sc": 0.048, "Cr": 0.044, "S": 0.051}, "rms_displacement_by_axis_at_298_K_Å": {"Mg": {"c": 0.095, "perpendicular to c": 0.101}, "Sc": {"c": 0.098, "perpendicular to c": 0.094}, "Cr": {"c": 0.081, "perpendicular to c": 0.086}, "S": {"c": 0.088, "perpendicular to c": 0.093}}}, "structure": {"cell": {"a": 7.471, "c": 18.196}, "sites": [["Mg", "6c", 0, 0, 0.3743], ["Sc", "9d", 0.5, 0, 0.5], ["Cr", "3a", 0, 0, 0], ["S", "6c", 0, 0, 0.242], ["S", "18h", 0.1523, 0.8477, 0.0817]], "relaxed_in": "r²SCAN", "starting_structure": "a calculated one from the Materials Project"}, "ground_state": {"method": "r²SCAN", "program": "dft", "energy_above_hull_meV_per_atom": 21, "magnetic_order": "antiferromagnetic"}, "notes_on_the_results": {"notes": ["The zone's boundary is listed only where a wave doubles the cell. The softest mode there has 52% of its kinetic energy on S and 44% on Sc, and moves the atoms mostly perpendicular to c.", "The spectrum has no gap wider than 6 cm⁻¹.", "The forces are those of its calculated antiferromagnetic order at 0 K.", "The remaining notes are on the crystal's structure and ground state.", "Without a U, the gap in r²SCAN of a compound with moments on an open d shell can be several times too narrow."]}, "run_times": {"this_property": ["r²SCAN single point, 48 runs (spin-polarised): from 10 s (28 atoms, 64 k-points) to 2.4 min (56 atoms, 32 k-points) on 16 vCPUs (AMD EPYC), summing to 63 min.", "PBEsol+U single point, 2 runs (28 atoms, spin-polarised): 8 s (25 k-points) and 54 s (64 k-points) on 4 vCPUs.", "PBEsol+U relaxation (28 atoms, 25 k-points, spin-polarised, 5 steps): 43 s on 4 vCPUs (Intel Xeon Platinum 8488C).", "PBEsol+U single point with band energies, 2 runs (28 atoms, 64 k-points, spin-polarised): 29 s (bands at 9 k-points) and 36 s (bands at 26 k-points) on 4 vCPUs.", "PBEsol+U DFPT permittivity and Born charges with their ground state (28 atoms, 32 k-points, further k-points of its own for the field's response, spin-polarised): 2.5 min on 16 vCPUs (Intel Xeon).", "phonopy, phonon spectrum and thermal properties from given force constants (14 atoms): 3 s on 4 vCPUs (AMD EPYC).", "phonopy, phonon density of states from given force constants (14 atoms): 2 s on 4 vCPUs (AMD EPYC).", "phonopy, phonon dispersion from given force constants (14 atoms): 2 s on 4 vCPUs (AMD EPYC).", "Together these used 18 vCPU-hours."]}}